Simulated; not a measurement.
{"formula": "Ga5P3Se3", "space_group": "Pmm2", "property": "refractive index and optical absorption", "method": {"name": "r²SCAN by independent particles, moved to HSE06's gap, without excitons, local fields, phonons or spin–orbit coupling", "program": "dft", "known_error": "In our tests on 54 crystals with direct gaps over 1.2 eV, it missed the refractive index measured below the gap by 3% on average, while Abbe numbers were about a quarter too high, and absorption near the edge was often only half the measured."}, "notes": ["The onsets share the error of HSE06's gap. In our tests on 150 semiconductors to which it gave 1 to 4 eV, HSE06 missed the measured gap by 0.3 eV on average, and was up to about 1 eV too narrow in ionic ones."], "caution": "Some of these results are doubtful; see the notes after them.", "structure": {"cell": {"a": 3.86, "b": 11.578, "c": 5.509}, "sites": [["Ga", "1a", 0, 0, 0], ["Ga", "2g", 0, 0.3365, 0.0084], ["Ga", "2h", 0.5, 0.1632, 0.4969], ["P", "1c", 0.5, 0, 0.7516], ["P", "2g", 0, 0.1667, 0.2493], ["Se", "1b", 0, 0.5, 0.2591], ["Se", "2h", 0.5, 0.3412, 0.7306]], "relaxed_in": "r²SCAN", "starting_structure": "a calculated one, made by putting other elements into a structure from the Materials Project or the Crystallography Open Database and relaxing it with the learned potential PET-OMat"}, "values": {"refractive_index_at_long_wavelengths": 2.8, "electronic_permittivity": 7.85, "refractive_index_at_589_nm": 3.06, "refractive_index_at_589_nm_by_polarisation": {"along a": 3.04, "along b": 3.07, "along c": 3.08}, "birefringence_at_long_wavelengths": 0.041, "birefringence_at_589_nm": 0.043, "abbe_number": null, "onset_of_direct_absorption_at_1_per_μm_eV": 2.34, "onset_above_band_gap_eV": 0.74, "onset_of_direct_absorption_at_10_per_μm_eV": 3.28, "direct_absorption_at_589_nm_per_μm": 0.45, "efficiency_of_an_ideal_solar_cell_0.5_μm_thick_by_direct_absorption_percent": 13.9}, "ground_state": {"method": "r²SCAN", "program": "dft", "energy_above_hull_meV_per_atom": 6, "magnetic_order": "none"}, "notes_on_the_results": {"notes": ["Every transition is moved up by 0.49 eV, which makes the least direct gap 1.70 eV, as in HSE06. The band gap in HSE06 is 1.59 eV, and without phonons nothing is absorbed between the two.", "The transition across r²SCAN's least direct gap, at Γ, is weak: its Kane energy 2|p|²/m is 0.62 eV, as a mean over polarisations (1.9 along a, 0.00 along b and 0.00 along c). The first transition at that point whose mean Kane energy is 1 eV or more lies 0.87 eV higher.", "Direct absorption that is under 1 per μm, but can still matter in a thick piece, begins at the least direct gap of 1.70 eV.", "Some polarisation reaches 1 per μm at 1.95 eV, and at 2.58 eV all of them do, a spread of 0.63 eV. By axis, it is first reached at 1.95 eV along a, 2.57 eV along b and 2.58 eV along c.", "Up to 9 eV, the mean ε₂, smoothed, has a peak of 18 at 5.8 eV.", "Light of 589 nm lies above the direct gap, so the index there is the real part of a complex one, which we haven't tested and which can change fast with the wavelength. The mean index rises by 0.2204 from 656 to 486 nm, for an Abbe number of 9.4, which doesn't count, since the crystal absorbs at or near those wavelengths.", "Sunlight (AM1.5G) offers 25.7 mA/cm² above the band gap of 1.59 eV, of which a film 500 nm thick on a mirror, with no reflection at its front, absorbs 11.9 by direct transitions. With only the radiative loss of a perfect absorber with that gap, a film's efficiency would be 13.9%.", "The remaining notes are on the crystal's structure and ground state.", "At its size, the gap in r²SCAN is typically 20 to 40% too narrow, by our tests, and can be under half the real one."]}, "run_times": {"this_property": ["HSE06 single point with band energies (11 atoms, 64 k-points, bands at 4 k-points): 40 s on 16 vCPUs (AMD EPYC).", "r²SCAN single point with independent-particle optics, 2 runs (11 atoms, 72 k-points): 27 s (1 k-point for the optics, 17 empty bands) and 3.6 min (47 empty bands) on 4 vCPUs (AMD EPYC).", "Together these used 27 vCPU-minutes."]}}